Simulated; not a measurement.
{"formula": "NbV5Ru6", "space_group": "Cmmm", "property": "Bader charges", "method": {"name": "r²SCAN, with Bader's analysis of the density", "program": "our DFT code", "known_error": "In our tests on over 100 crystals, our DFT code's and VASP's mean charges of an element differed by 0.01 e in the median, and by about 0.3 e at most, in perchlorates, where our DFT code's match a calculation with all the electrons."}, "notes": ["Sites are numbered by element in the order of the structure's list, and are given only where an element's atoms differ by 0.05 e or more.", "A Bader charge is not an oxidation state: in a salt it's usually smaller, and in an alloy it also counts how the atoms share the space.", "Our own script averages the atoms' charges, and gives any maximum of the density on a bond between two like atoms of a non-metal or metalloid to those atoms.", "Electrons between the atoms, as in an electride, count as an atom's unless the density has a maximum there.", "The remaining notes are on the crystal's structure and ground state.", "r²SCAN can give a metal moments that are too large, or that the real one lacks, and can choose the wrong order."], "structure": {"cell": {"a": 4.27, "b": 12.798, "c": 6.104}, "sites": [["Nb", "2a", 0, 0, 0], ["V", "2d", 0, 0, 0.5], ["V", "4i", 0, 0.328, 0], ["V", "4j", 0, 0.3332, 0.5], ["Ru", "4l", 0, 0.5, 0.2617], ["Ru", "8n", 0, 0.1674, 0.2611]], "relaxed_in": "r²SCAN", "starting_structure": "a calculated one from the Alexandria database"}, "values": {"mean_charges_e": {"Nb": 1.18, "V": 1.11, "Ru": -1.12}, "charges_of_unlike_sites_e": {"V1": 1.13, "V2": 1.07, "V3": 1.13}, "mean_basin_volumes_Å3": {"Nb": 12.6, "V": 9.5, "Ru": 17.8}}, "ground_state": {"method": "r²SCAN", "program": "our DFT code", "energy_above_hull_meV_per_atom": 51, "magnetic_order": "ferromagnetic"}, "run_times": {"this_property": ["Our DFT code, r²SCAN single point with Bader charges (12 atoms, 540 k-points, spin-polarised): 83 s on 16 vCPUs (Intel Xeon)."]}}